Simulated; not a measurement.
{"formula": "Y2OS2", "space_group": "P2_1/c", "property": "point defect", "of": {"defect": "Cl on S's site", "site": ["S", "4e", 0.1801, 0.6335, 0.5758]}, "method": {"name": "HSE06 supercell at one k-point, with the atoms held where r²SCAN left them after a search in PBEsol, and corrected for its size", "program": "VASP 6.6.1, with our DFT code for the band gap and the permittivities, and pydefect 0.10.1 for the correction"}, "notes": ["Charges from +1 to −1 were calculated, in a supercell of 60 atoms whose images lie 9.7 Å apart. There, at one mean-value k-point, away from Γ, VASP relaxed eleven defect structures with PBEsol, and then, with r²SCAN, the best at each charge that the defect held. A relaxation stops, often at its first step in the second functional, once it is predicted to gain under 4 meV more in the first or 8 meV in the second, and that gain is counted. One that runs out of steps may have up to 50 meV left. The size correction (after Kumagai and Oba) uses a static permittivity of 15.8 to 17.3 by axis. Of two sites it is on the one that is lowest at a charge of +1, by 0.08 eV in PBEsol. Its other charges were started only there, and on another site its levels may differ.", "Only the nearest neighbours are listed, so longer bonds may be left out.", "The remaining notes are on the crystal's structure and ground state.", "The gap in r²SCAN is typically 20 to 30% too narrow, by our tests."], "caution": "Some of these results are doubtful; see the notes after them.", "values": {"host_band_gap_eV": 3.58, "stable_charges": [1, 0], "transition_levels": [{"charges": "+1/0", "above_valence_band_eV": 3.48, "below_conduction_band_eV": 0.1, "kind": "shallow donor"}]}, "structure": {"cell": {"a": 8.282, "b": 6.89, "c": 6.866, "beta": 99.48}, "sites": [["Y", "4e", 0.0757, 0.1444, 0.3217], ["Y", "4e", 0.3612, 0.5541, 0.2497], ["O", "4e", 0.1166, 0.0872, 0.6494], ["S", "4e", 0.1801, 0.6335, 0.5758], ["S", "4e", 0.4241, 0.2234, 0.4694]], "relaxed_in": "r²SCAN", "starting_structure": "a measured one from the Crystallography Open Database"}, "ground_state": {"method": "r²SCAN", "program": "our DFT code", "energy_above_hull_meV_per_atom": 11, "magnetic_order": "none"}, "notes_on_the_results": {"notes": ["VASP then ran HSE06 on two of the defect's structures and on the perfect cell, with the atoms held. Those are the states that were stable in r²SCAN or might become so, and the hybrid hasn't tested any other charge. The valence-band top is the perfect cell's highest level, moved by r²SCAN's step from its k-point to the true top, and the gap of 3.6 eV is HSE06's by our DFT code.", "As the Fermi level rises through the gap, the defect's charge goes from +1 to 0. (+1/0) is shallow: no deeper state of its electron was found, and a hydrogen-like model with a calculated band mass of 2 free-electron masses binds it by roughly 0.099 eV. No negative state was found to be stable in the gap.", "Counting from the valence-band top, the study from r²SCAN's energies, in the same gap, has (+1/0) shallow, about 0.099 eV from the conduction-band bottom by a hydrogen-like model.", "At a charge of +1, it has 5 Y at 2.83 to 3.34 Å, 4 O at 3.17 to 3.33 Å and 1 S at 3.42 Å, where S had 5 Y at 2.78 to 3.17 Å, 4 O at 3.22 to 3.35 Å and 1 S at 3.49 Å.", "In HSE06 some of the charge is in a band at a charge of 0, so that state is left out.", "At a charge of −1 the extra electrons spread widely from each of the search's usual starting structures that settled in PBEsol, whose conduction band lies too low. So four distorted starting structures were relaxed again at a k-point where that band lies 0.06 eV higher. None gave a settled structure with those electrons localised in the gap. A DX centre isn't ruled out.", "These further numbers aren't settled. A state at a charge of 0 isn't counted, since some of the charge is in a band. If it is counted, then by HSE06's own states, at +1 and 0, (+1/0) lies 0.20 eV below the conduction-band bottom. The energy of so spread an electron depends on the cell. At its one k-point, the perfect crystal's lowest empty level lies 0.05 eV above the conduction-band bottom, and the electron gains up to 0.11 eV by exchange with itself.", "A shallow level's depth isn't the hybrid's own, since the model takes its mass and permittivity from the study in r²SCAN. HSE06 often makes so wide a gap too narrow, by a few tenths of an eV or, in the widest, by over 2 eV, so levels may lie further from one edge or both than is given, and one just inside the true gap may be missed."], "on_the_method": {"known_error": "Twenty donors' levels were 0.13 eV from measured ones on average, but the eight deeper than 0.1 eV were 0.3 off and the worst 1.2."}}, "run_times": {"this_property": ["Our DFT code, r²SCAN single point (20 atoms, 24 k-points): 11 s on 4 vCPUs (AMD EPYC).", "Our DFT code, HSE06 single point with band energies (20 atoms, 24 k-points, bands at 1 k-point): 1.8 min on 16 vCPUs (AMD EPYC).", "Our DFT code, r²SCAN single point with band energies (20 atoms, 54 k-points, bands at 4 k-points): 18 s on 4 vCPUs (AMD EPYC).", "Our DFT code, r²SCAN DFPT Γ-point phonons, permittivity and Born charges with their ground state (20 atoms, 24 k-points, further k-points of its own for the field's response): 55 s on 16 vCPUs (AMD EPYC).", "pydefect, finite-size charge corrections, 11 runs: 2 to 3 s each on 4 vCPUs (AMD EPYC), summing to 28 s.", "Its runs, timed or not, include those on the perfect crystal, and the semilocal search for the defect's structures."]}}